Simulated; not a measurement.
{"formula": "Ca2HgOsO6", "space_group": "R3", "property": "Bader charges", "method": {"name": "r²SCAN, with Bader's analysis of the density", "program": "our DFT code", "known_error": "In our tests on over 100 crystals, our DFT code's and VASP's mean charges of an element differed by 0.01 e in the median, and by about 0.3 e at most, in perchlorates, where our DFT code's match a calculation with all the electrons."}, "notes": ["Sites are numbered by element in the order of the structure's list, and are given only where an element's atoms differ by 0.05 e or more.", "A range is over the atoms of one site, which the magnetic order or its distortion makes unlike.", "A Bader charge is not an oxidation state: in a salt it's usually smaller, and in an alloy it also counts how the atoms share the space.", "Our own script averages the atoms' charges, and gives any maximum of the density on a bond between two like atoms of a non-metal or metalloid to those atoms.", "The values leave out spin–orbit coupling.", "The remaining notes are on the crystal's structure and ground state.", "The magnetic orders were compared without spin–orbit coupling, which is strong on Os, and can change which is lowest.", "r²SCAN can choose the wrong magnetic order, or give one to a crystal that really has none."], "caution": "The crystal's structure or ground state is in some doubt; see the notes after the results.", "values": {"mean_charges_e": {"Ca": 1.61, "Hg": 0.9, "Os": 2.55, "O": -1.11}, "charges_of_unlike_sites_e": {"O1": {"from": -1.13, "to": -1.08}, "O2": -1.13}, "mean_basin_volumes_Å3": {"Ca": 12.0, "Hg": 22.6, "Os": 10.3, "O": 14.7}}, "structure": {"cell": {"a": 5.698, "c": 15.478}, "sites": [["Ca", "3a", 0, 0, 0], ["Ca", "3a", 0, 0, 0.485], ["Hg", "3a", 0, 0, 0.2273], ["Os", "3a", 0, 0, 0.7991], ["O", "9b", 0, 0.2843, 0.7406], ["O", "9b", 0.0762, 0.6829, 0.5501]], "relaxed_in": "r²SCAN", "starting_structure": "a calculated one from the Alexandria database"}, "ground_state": {"method": "r²SCAN", "program": "our DFT code", "energy_above_hull_meV_per_atom": 47, "magnetic_order": "antiferromagnetic", "kind_of_order_is_decided_in_this_method": false}, "notes_on_the_results": {"notes": ["The remaining notes are on the crystal's structure and ground state.", "The magnetic order is undecided, since the states that were compared may fill their orbitals differently.", "In its magnetic order, a distortion strains the crystal by up to 0.7% and shifts atoms by up to 0.06 Å, which is averaged out in the structure that is given.", "Without a U, the gap in r²SCAN of a compound with moments on an open d shell can be several times too narrow."]}, "run_times": {"this_property": ["Our DFT code, r²SCAN single point with Bader charges (20 atoms, 256 k-points, spin-polarised): 97 s on 16 vCPUs (AMD EPYC)."]}}